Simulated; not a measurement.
{"formula": "Al2Mo3O12", "space_group": "Pbcn", "property": "point defect", "of": {"defect": "N on O's site", "site": ["O", "8d", 0.0208, 0.1796, 0.4239]}, "method": {"name": "HSE06 supercell at one k-point, with the atoms held where r²SCAN left them after a search in PBEsol, and corrected for its size", "program": "VASP 6.6.1, with our DFT code for the band gap and the permittivities, and pydefect 0.10.1 for the correction", "known_error": "Only two deep acceptors' levels were checked, which were 0.06 and 0.13 eV deeper than measured."}, "notes": ["Only the nearest neighbours are listed, so longer bonds may be left out.", "The remaining notes are on the crystal's structure and ground state.", "In a wide-gap oxide of Ti, V, Nb, Ta, Mo or W, the gap in r²SCAN is typically 0 to 15% below the measured edge of absorption, by our tests."], "caution": "Some of these results are doubtful; see the notes after them.", "values": {"host_band_gap_eV": 5.28, "stable_charges": null, "transition_levels": [{"charges": "+3/+2", "above_valence_band_eV": 0.43, "below_conduction_band_eV": 4.85}, {"charges": "+2/0", "above_valence_band_eV": null, "below_conduction_band_eV": null}, {"charges": "0/-1", "above_valence_band_eV": 2.32, "below_conduction_band_eV": 2.96}]}, "structure": {"cell": {"a": 12.541, "b": 9.048, "c": 9.13}, "sites": [["Al", "8d", 0.1195, 0.2502, 0.0356], ["Mo", "4c", 0, 0.5242, 0.25], ["Mo", "8d", 0.1452, 0.1019, 0.3799], ["O", "8d", 0.0208, 0.1796, 0.4239], ["O", "8d", 0.0628, 0.3652, 0.8825], ["O", "8d", 0.0965, 0.4102, 0.1667], ["O", "8d", 0.1401, 0.0906, 0.9069], ["O", "8d", 0.1722, 0.1365, 0.1935], ["O", "8d", 0.2439, 0.1802, 0.4929]], "relaxed_in": "r²SCAN", "starting_structure": "a calculated one from the Materials Project"}, "ground_state": {"method": "r²SCAN", "program": "our DFT code", "energy_above_hull_meV_per_atom": 0, "magnetic_order": "none"}, "notes_on_the_results": {"notes": ["Charges from +3 to −1 were calculated, in a supercell of 68 atoms whose images lie 9.0 Å apart. There, at one mean-value k-point, away from Γ, VASP relaxed 16 defect structures with PBEsol, and then, with r²SCAN, the best at each charge that the defect held. A relaxation stops, often at its first step in the second functional, once it is predicted to gain under 4 meV more in the first or 8 meV in the second, and that gain is counted. One that runs out of steps may have up to 50 meV left. The size correction (after Kumagai and Oba) uses a static permittivity of 6.3 to 6.7 by axis. Of three sites it is on the one that is lowest at a charge of −1, by 0.12 and 0.13 eV in PBEsol. Its other charges were started only there, and on another site its levels may differ. Of the six sites that O has, only three were calculated.", "VASP then ran HSE06 on five of the defect's structures and on the perfect cell, with the atoms held. Those are the states that were stable in r²SCAN or might become so, and the hybrid hasn't tested any other charge. The valence-band top is the perfect cell's highest level, moved by r²SCAN's step from its k-point to the true top, and the gap of 5.3 eV is HSE06's by our DFT code.", "The study in r²SCAN has these doubts. The closed shell at a charge of +1 came out unstable beside a stable open one, from whose structure it wasn't started. So a lower form or spin of it may have been missed, and its energy and levels aren't settled. The hybrid ran only on its structures, so a level beside a charge of +1 isn't settled here either.", "As the Fermi level rises through the gap, the defect's charge seems to go from +3 to +2, then 0, then −1. (+3/+2) lies 0.43 eV above the valence-band top and 4.85 eV below the conduction-band bottom. (+2/0) isn't settled, and came out 1.52 eV above the valence-band top and 3.76 eV below the conduction-band bottom. It takes more than one electron at once, but there the charge +1 lies 0.07 eV higher, so near that a negative U isn't shown. (0/−1) lies 2.32 eV above the valence-band top and 2.96 eV below the conduction-band bottom.", "Counting from the valence-band top, the study from r²SCAN's energies, in the same gap, has (+3/+2) at 0.24 eV; (+2/0) at 1.42 eV; (0/−1) at 2.46 eV. Not all of that study's levels are settled.", "At a charge of −1, it has 1 Mo at 1.72 Å and 1 Al at 1.90 Å, where O had 1 Mo at 1.76 Å and 1 Al at 1.91 Å. At a charge of 0, with one unpaired electron and 61% of the atoms' spin on one N, it has 1 Mo at 1.81 Å and 1 Al at 1.97 Å, where O had 1 Mo at 1.76 Å and 1 Al at 1.91 Å. At a charge of +2, with one unpaired electron and 57% of the atoms' spin on one N, it has 1 O at 1.33 Å and 1 Al at 2.00 Å, where O had 1 Mo at 1.76 Å and 1 Al at 1.91 Å (of which 1 Mo is now 2.08 Å away), and lies 0.7 Å off the site, and one O atom has moved 1.1 Å off its site. At a charge of +3, it has 2 O at 1.41 Å and 1 Al at 1.96 Å, where O had 1 Mo at 1.76 Å and 1 Al at 1.91 Å (of which 1 Mo is now 2.20 Å away), and lies 1.0 Å off the site, and 2 O atoms have moved 0.9 to 1.0 Å off their sites.", "At a charge of −1, HSE06 leaves a force of 1.1 eV/Å, net of any in the perfect cell, on an atom, so that state might gain up to some tenths of an eV by relaxing.", "In the study in r²SCAN, the last hole at a charge of +3 is bound hardly more deeply, if at all, than one that traps itself in the perfect crystal, which gains 0.45 eV with its self-interaction avoided. So it may belong or pass to the host, and that charge may not be stable. In such a compound of Mo, HSE06's gap may be too wide as well as too narrow, and the levels' depths err with it."]}, "run_times": {"this_property": ["Our DFT code, r²SCAN single point (68 atoms, 8 k-points): 30 s on 4 vCPUs (Intel Xeon).", "Our DFT code, HSE06 single point with band energies (68 atoms, 4 k-points, bands at 2 k-points): 4.0 min on 32 vCPUs (AMD EPYC).", "Our DFT code, r²SCAN single point with band energies (68 atoms, 24 k-points, bands at 4 k-points): 24 s on 16 vCPUs (AMD EPYC).", "Our DFT code, r²SCAN DFPT Γ-point phonons, permittivity and Born charges with their ground state (68 atoms, 8 k-points, further k-points of its own for the field's response): 5.5 min on 16 vCPUs (AMD EPYC).", "pydefect, finite-size charge corrections, 21 runs: 2 to 4 s each on 4 vCPUs, summing to 49 s.", "Its runs, timed or not, include those on the perfect crystal, and the semilocal search for the defect's structures."]}}